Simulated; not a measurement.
{"formula": "Na2PbZnF8", "space_group": "Cmmm", "property": "spin–orbit splittings at the band edges", "method": {"name": "r²SCAN with spin–orbit coupling", "program": "dft", "known_error": "In our tests on 11 semiconductors with no atom heavier than tellurium, r²SCAN's split-off energies were typically 5% under the measured ones (in Carrier and Wei, arXiv:cond-mat/0403409), while its gaps are usually too narrow, and its spin splittings have had only one test against measurement (Sakano et al., arXiv:1205.3005)."}, "notes": ["The bands, and so the gap, were made self-consistent with spin–orbit coupling, with no atom moved.", "The crystal has an inversion, which with time reversal keeps every level twofold, so no band's spins are split.", "Coordinates of k are in the reciprocal axes of the conventional cell.", "The remaining notes are on the crystal's structure and ground state.", "The gap of a halide in r²SCAN is typically 25 to 35% too narrow, by our tests."], "structure": {"cell": {"a": 6.877, "b": 7.287, "c": 6.754}, "sites": [["Na", "4k", 0, 0, 0.2683], ["Pb", "2b", 0.5, 0, 0], ["Zn", "2c", 0.5, 0, 0.5], ["F", "4g", 0.2016, 0, 0], ["F", "4h", 0.2304, 0, 0.5], ["F", "8n", 0, 0.315, 0.2373]], "relaxed_in": "r²SCAN", "starting_structure": "a calculated one from the Alexandria database"}, "values": {"r²SCAN_gap_without_the_coupling_eV": 2.61, "r²SCAN_gap_with_the_coupling_eV": 2.63, "valence_top_at": "near k = (0.5, 0, 0.5)", "conduction_bottom_at": "Γ", "valence_spin_splitting_meV": 0, "valence_spin_splitting_coefficient_α_eV_Å": 0, "conduction_spin_splitting_meV": 0, "conduction_spin_splitting_coefficient_α_eV_Å": 0}, "ground_state": {"method": "r²SCAN", "program": "dft", "energy_above_hull_meV_per_atom": 48, "magnetic_order": "none"}, "notes_on_the_results": {"notes": ["Without the coupling, neither edge is a threefold level that lies clear of the other bands, so no split-off energy is given."]}, "run_times": {"this_property": ["r²SCAN+SOC single point with band energies (12 atoms, 72 k-points, with a search for the band edges over many further k-points): 13 s on 16 vCPUs (Intel Xeon)."]}}